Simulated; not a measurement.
{"material": "amorphous SiO₂/largely crystalline HfO₂ with an oxide layer of 75% Sc and 25% La", "family": "dipole layers between amorphous silica and largely crystalline hafnia", "design": {"dopant": "La", "codopant": "Sc", "share": 75}, "added_cations_1e14_per_cm2": {"La": 1.81, "Sc": 5.44}, "method": "Learned potentials made this structure. NEP89 quenched the two films, and PET-MAD relaxed them, and then, with every mass set to 25 u, melted the middle of the stack at 5000 K, held it at 3200 K for 4.5 ps, cooled it to 1400 K in 9 ps and then to 100 K, and relaxed it. r²SCAN at 500 eV (PAW, Γ point, dipole correction) then relaxed it for up to 12 steps, towards 0.12 eV/Å. Atoms tagged 0 stayed where the potentials put them, and those tagged 2 moved as one body. The undoped stacks' and crystalline oxides' values were calculated beforehand in the DFT code, with the same PAW files. A threshold shift is the vacuum step of a blank, which is the same stack with a layer of HfO₂, less this stack's.", "check_against_measurements": "This method missed its check: for six elements, differences between mean shifts were 0.32 V off, where 0.25 was allowed and predicting no change gives 0.44. That supports a large change's direction, and not its size. The other quantities are unchecked. Measured with Sc alone, in other stacks: −0.05 V for a whole film of its oxide, with fixed charge taken out (Adachi et al., ECS Transactions 11(4), 157, 2007).", "limits": "There is no silicon channel, gate metal or fixed charge, and the layer was put at the interface by hand. The potentials have no explicit long-range electrostatics. PET-MAD's energies favour large dipoles more than r²SCAN's do, so it probably exaggerates differences between layers. The slab's free faces can set its gap. The melt's height is fixed by an assumed volume for each oxide, which the added thickness mostly repeats.", "note": "This is one small glass. Its step scatters from glass to glass by 0.6 to 1.2 V, depending on the layer, so only the mean of many is a prediction. A state's shares are as the DFT code divides it among the atoms, and another division would give other shares.", "zero_of_the_shifts": "The blank only adds HfO₂ to HfO₂, which should shift nothing, yet its vacuum step lies 0.26 ± 0.05 V from that of the stack with no layer, for an unknown cause. So the zero of these shifts is unsure by about that much, and those from the blank were mostly more negative than the measured ones.", "threshold_shift_of_all_cells_V": {"mean": -0.344, "standard_error": 0.061, "cells": 128, "mean_from_the_stack_with_no_layer": -0.079}, "r2SCAN": {"vacuum_step_hafnia_less_silica_eV": -1.231, "slab_gap_eV": 4.036, "highest_filled_state_shares": {"O": 0.96, "Si": 0.0, "Hf": 0.04, "La": 0.0, "Sc": 0.0}, "lowest_empty_state_shares": {"O": 0.27, "Si": 0.0, "Hf": 0.22, "La": 0.0, "Sc": 0.51}, "threshold_shift_V": -0.036, "largest_force_left_eV_per_angstrom": 0.099, "dopants": {"La": {"effective_coordination_number": 5.14, "oxygen_bond_angstrom": 2.458, "share_of_its_oxygens_on_Si": 0.45, "share_of_its_oxygens_on_Hf": 0.64}, "Sc": {"effective_coordination_number": 4.64, "oxygen_bond_angstrom": 2.065, "share_of_its_oxygens_on_Si": 0.57, "share_of_its_oxygens_on_Hf": 0.57}}, "Si_O_Si_bridges": 36, "oxygens_on_one_Si": 24, "O_O_bonds": 0}, "structure_from_the_learned_potentials": {"cell_angstrom": [10.5, 10.5, 29.0], "elements": "O O Si O O O O O O Si Si O Si Si Si O O O Si O O O Si O O O Si Si O O Si O O O Si O Si O O Si O O O O O Si O Si O Si Si O O Si Si Si O O O O O Si O O O O Si Si O O O O Hf O O Hf Hf O O Hf O O O Hf O O O O O O O O O Hf O O O Hf Hf O O Hf O Hf O O Hf O Hf O Hf O O O Hf O Hf Hf O O O O O Hf Hf O Hf Hf Hf Hf O O O O O O Hf O O O O Hf O O La Sc O O O Sc O O Sc Sc O O O O Sc O O Sc La O", "tags": "01111011100000101111101111100001011011100010001001100011011011101101010121122121111122211211222211222111122221212111122222112112111111221122222211111111111111111111", "positions_angstrom": [[4.499, 5.243, 8.052], [1.407, 2.035, 9.887], [8.289, 3.41, 11.995], [5.963, 5.337, 14.47], [6.904, 9.894, 13.646], [5.368, 9.921, 7.882], [8.14, 4.143, 13.462], [3.126, 0.36, 14.926], [10.435, 6.252, 10.063], [0.792, 3.009, 8.703], [7.914, 2.068, 6.429], [8.447, 5.785, 8.562], [2.76, 0.124, 5.688], [0.438, 2.083, 5.918], [10.098, 7.62, 10.92], [2.792, 8.955, 5.275], [1.822, 4.152, 11.672], [0.52, 8.906, 10.548], [1.19, 3.209, 15.286], [8.473, 7.876, 10.669], [6.851, 8.204, 18.708], [0.823, 3.657, 5.534], [5.607, 9.31, 12.88], [5.935, 1.29, 9.854], [4.975, 3.131, 16.197], [8.227, 6.313, 14.876], [3.386, 0.919, 13.387], [3.788, 9.513, 8.076], [1.086, 4.467, 7.984], [6.609, 2.054, 5.424], [2.963, 7.455, 6.106], [4.912, 8.139, 13.785], [4.731, 3.863, 5.798], [8.444, 4.708, 11.012], [5.164, 5.39, 9.515], [4.02, 1.155, 5.27], [3.396, 4.365, 11.532], [3.84, 2.44, 13.664], [6.072, 8.688, 11.462], [8.201, 5.135, 7.105], [9.337, 1.757, 5.675], [6.716, 5.608, 6.536], [4.521, 10.479, 12.669], [8.079, 3.522, 7.133], [2.84, 0.066, 7.308], [6.01, 0.874, 8.298], [6.142, 6.625, 9.919], [5.057, 2.26, 5.956], [9.622, 5.495, 6.335], [9.365, 5.077, 9.731], [5.733, 2.719, 10.614], [3.342, 8.028, 7.583], [1.396, 0.926, 5.228], [5.08, 5.308, 6.523], [7.027, 10.185, 15.241], [5.486, 9.037, 18.836], [7.493, 1.018, 7.619], [4.216, 2.981, 11.138], [8.349, 0.639, 15.41], [1.676, 6.366, 6.122], [6.031, 4.022, 9.693], [6.987, 7.396, 11.083], [9.909, 3.577, 9.387], [4.261, 6.503, 5.725], [3.362, 9.676, 9.628], [9.505, 2.406, 11.978], [0.707, 5.04, 6.472], [7.381, 5.534, 13.707], [0.707, 1.94, 7.5], [3.86, 5.178, 12.86], [5.08, 1.998, 7.569], [6.833, 2.714, 11.792], [9.048, 4.715, 22.233], [0.688, 5.108, 17.824], [0.276, 6.226, 15.464], [3.797, 2.128, 23.338], [7.297, 2.129, 23.34], [2.019, 10.013, 20.124], [5.546, 6.078, 23.713], [0.379, 0.518, 19.618], [3.409, 5.133, 17.852], [4.311, 7.984, 19.269], [2.094, 4.738, 20.112], [2.007, 6.167, 16.498], [0.293, 8.852, 21.957], [9.05, 3.273, 23.762], [3.796, 8.851, 21.954], [8.882, 6.525, 17.798], [9.011, 5.027, 20.099], [3.801, 6.129, 21.755], [7.778, 0.161, 17.922], [10.358, 7.186, 12.461], [7.291, 8.85, 21.955], [9.041, 9.964, 22.24], [7.295, 6.131, 21.755], [9.042, 0.829, 23.713], [0.584, 2.328, 19.01], [0.051, 6.241, 19.562], [5.544, 9.967, 22.243], [7.301, 3.601, 21.947], [2.046, 3.27, 23.756], [2.608, 9.056, 18.414], [4.585, 9.816, 17.715], [3.95, 1.236, 16.671], [9.0, 0.073, 20.173], [0.297, 6.132, 21.753], [5.549, 4.717, 22.232], [5.545, 0.832, 23.719], [0.294, 7.374, 23.343], [6.672, 2.512, 18.64], [3.795, 7.375, 23.343], [1.881, 7.232, 19.293], [9.041, 8.519, 23.767], [5.5, 5.143, 19.83], [5.538, 4.102, 17.862], [5.875, 6.021, 17.231], [7.241, 0.94, 19.666], [0.295, 2.128, 23.337], [2.045, 6.075, 23.709], [3.799, 3.599, 21.945], [2.045, 0.829, 23.71], [0.293, 0.88, 21.754], [1.227, 8.647, 14.186], [9.214, 5.129, 16.398], [7.291, 7.375, 23.344], [3.816, 5.473, 10.41], [5.648, 7.03, 15.571], [2.045, 9.962, 22.238], [8.781, 8.742, 17.816], [3.615, 6.096, 19.676], [9.258, 7.749, 19.768], [2.131, 2.583, 16.492], [6.798, 8.722, 15.969], [7.602, 3.969, 16.801], [3.803, 0.88, 21.756], [2.045, 8.518, 23.766], [2.091, 3.433, 18.432], [2.042, 8.114, 16.77], [7.292, 0.881, 21.756], [0.297, 3.6, 21.943], [5.542, 8.522, 23.772], [2.049, 4.714, 22.232], [9.045, 6.077, 23.711], [5.548, 3.275, 23.758], [2.698, 7.31, 13.19], [1.782, 10.456, 10.352], [5.727, 10.155, 20.019], [9.504, 8.753, 15.957], [10.216, 3.468, 15.89], [0.942, 2.458, 12.066], [2.297, 0.319, 17.506], [2.164, 0.717, 12.25], [7.572, 6.401, 19.635], [7.443, 1.934, 16.632], [3.899, 2.559, 18.423], [0.064, 9.684, 18.136], [2.11, 4.543, 14.992], [3.703, 6.486, 15.365], [4.148, 4.158, 14.558], [7.119, 6.516, 12.461], [5.889, 0.741, 15.851], [9.956, 7.618, 14.356], [0.774, 10.354, 15.682], [1.019, 2.145, 14.108]]}, "structure_after_r2SCAN": {"cell_angstrom": [10.5, 10.5, 29.0], "elements": "O O Si O O O O O O Si Si O Si Si Si O O O Si O O O Si O O O Si Si O O Si O O O Si O Si O O Si O O O O O Si O Si O Si Si O O Si Si Si O O O O O Si O O O O Si Si O O O O Hf O O Hf Hf O O Hf O O O Hf O O O O O O O O O Hf O O O Hf Hf O O Hf O Hf O O Hf O Hf O Hf O O O Hf O Hf Hf O O O O O Hf Hf O Hf Hf Hf Hf O O O O O O Hf O O O O Hf O O La Sc O O O Sc O O Sc Sc O O O O Sc O O Sc La O", "tags": "01111011100000101111101111100001011011100010001001100011011011101101010121122121111122211211222211222111122221212111122222112112111111221122222211111111111111111111", "positions_angstrom": [[4.499, 5.243, 8.052], [1.373, 2.013, 9.898], [8.216, 3.466, 12.05], [5.809, 5.396, 14.54], [6.798, 9.945, 13.799], [5.368, 9.921, 7.882], [8.002, 4.208, 13.505], [3.029, 0.46, 15.031], [10.384, 6.274, 10.15], [0.792, 3.009, 8.703], [7.914, 2.068, 6.429], [8.447, 5.785, 8.562], [2.76, 0.124, 5.688], [0.438, 2.083, 5.918], [10.044, 7.631, 11.021], [2.792, 8.955, 5.275], [1.767, 4.12, 11.651], [0.504, 8.907, 10.669], [1.013, 3.253, 15.412], [8.421, 7.903, 10.768], [6.69, 8.274, 18.863], [0.823, 3.657, 5.534], [5.527, 9.373, 12.975], [5.907, 1.314, 9.85], [4.737, 3.24, 16.304], [8.071, 6.358, 14.989], [3.298, 0.981, 13.481], [3.788, 9.513, 8.076], [1.086, 4.467, 7.984], [6.609, 2.054, 5.424], [2.963, 7.455, 6.106], [4.792, 8.204, 13.848], [4.731, 3.863, 5.798], [8.393, 4.732, 11.031], [5.135, 5.41, 9.534], [4.02, 1.155, 5.27], [3.338, 4.381, 11.555], [3.677, 2.531, 13.692], [6.035, 8.751, 11.568], [8.201, 5.135, 7.105], [9.337, 1.757, 5.675], [6.716, 5.608, 6.536], [4.468, 10.572, 12.774], [8.079, 3.522, 7.133], [2.84, 0.066, 7.308], [6.01, 0.874, 8.298], [6.086, 6.663, 9.987], [5.057, 2.26, 5.956], [9.622, 5.495, 6.335], [9.339, 5.088, 9.763], [5.701, 2.736, 10.628], [3.342, 8.028, 7.583], [1.396, 0.926, 5.228], [5.08, 5.308, 6.523], [6.876, 10.258, 15.397], [5.333, 9.12, 18.997], [7.493, 1.018, 7.619], [4.195, 3.01, 11.183], [8.22, 0.671, 15.606], [1.676, 6.366, 6.122], [6.002, 4.044, 9.713], [6.919, 7.438, 11.164], [9.916, 3.601, 9.405], [4.261, 6.503, 5.725], [3.328, 9.696, 9.624], [9.442, 2.473, 12.069], [0.707, 5.04, 6.472], [7.242, 5.584, 13.802], [0.707, 1.94, 7.5], [3.706, 5.24, 12.89], [5.08, 1.998, 7.569], [6.791, 2.725, 11.812], [8.866, 4.828, 22.411], [0.531, 5.198, 17.969], [0.108, 6.276, 15.598], [3.615, 2.241, 23.517], [7.115, 2.242, 23.519], [1.828, 10.122, 20.291], [5.364, 6.19, 23.892], [0.18, 0.61, 19.793], [3.22, 5.241, 18.001], [4.158, 8.068, 19.444], [1.919, 4.818, 20.278], [1.856, 6.223, 16.593], [0.111, 8.964, 22.135], [8.867, 3.385, 23.941], [3.614, 8.963, 22.132], [8.727, 6.6, 17.966], [8.846, 5.132, 20.283], [3.618, 6.242, 21.933], [7.6, 0.239, 18.114], [10.29, 7.223, 12.573], [7.109, 8.962, 22.134], [8.859, 10.076, 22.418], [7.112, 6.243, 21.933], [8.86, 0.942, 23.891], [0.417, 2.415, 19.19], [-0.104, 6.336, 19.722], [5.362, 10.08, 22.421], [7.119, 3.713, 22.125], [1.864, 3.383, 23.935], [2.46, 9.138, 18.615], [4.44, 9.912, 17.886], [3.792, 1.318, 16.818], [8.809, 0.174, 20.357], [0.115, 6.244, 21.932], [5.367, 4.83, 22.41], [5.363, 0.945, 23.898], [0.111, 7.487, 23.521], [6.483, 2.585, 18.753], [3.613, 7.488, 23.521], [1.713, 7.348, 19.563], [8.859, 8.631, 23.946], [5.331, 5.253, 19.959], [5.351, 4.188, 17.967], [5.672, 6.099, 17.302], [7.054, 1.046, 19.835], [0.113, 2.24, 23.515], [1.862, 6.188, 23.888], [3.617, 3.712, 22.123], [1.863, 0.941, 23.888], [0.111, 0.993, 21.932], [1.1, 8.655, 14.366], [9.056, 5.207, 16.554], [7.109, 7.487, 23.522], [3.779, 5.46, 10.415], [5.48, 7.1, 15.648], [1.862, 10.075, 22.416], [8.62, 8.816, 17.958], [3.435, 6.182, 19.842], [9.103, 7.845, 19.924], [1.91, 2.626, 16.648], [6.617, 8.799, 16.119], [7.423, 4.055, 16.937], [3.62, 0.993, 21.934], [1.862, 8.63, 23.944], [1.904, 3.525, 18.576], [1.895, 8.142, 17.006], [7.11, 0.993, 21.935], [0.115, 3.713, 22.121], [5.36, 8.634, 23.95], [1.866, 4.827, 22.41], [8.863, 6.19, 23.89], [5.365, 3.387, 23.936], [2.535, 7.394, 13.229], [1.758, 10.475, 10.398], [5.573, 10.225, 20.191], [9.357, 8.777, 16.102], [10.036, 3.54, 16.012], [0.873, 2.473, 12.156], [2.157, 0.361, 17.629], [2.092, 0.727, 12.339], [7.41, 6.499, 19.821], [7.331, 2.004, 16.802], [3.714, 2.652, 18.554], [-0.133, 9.807, 18.287], [1.953, 4.574, 15.114], [3.53, 6.561, 15.429], [3.979, 4.232, 14.619], [7.024, 6.555, 12.539], [5.761, 0.849, 15.997], [9.812, 7.664, 14.484], [0.642, 10.397, 15.837], [0.87, 2.198, 14.222]]}, "run_times": ["melt and quench of 2 cells with the learned potential PET-MAD, 64 runs (164 atoms): 1,986 to 5,424 s each on 4 vCPUs (AMD EPYC, Intel Xeon).", "r²SCAN relaxation, 128 runs (164 atoms): 110 to 802 s each on 16 vCPUs (AMD EPYC, Intel Xeon).", "HSE06 single point, 4 runs (164 atoms): 373 to 626 s each on 16 vCPUs (AMD EPYC, Intel Xeon)."]}